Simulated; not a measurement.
{"formula": "Sr5Ca3Te8", "space_group": "R-3m", "property": "refractive index and optical absorption", "method": {"name": "r²SCAN+rVV10 by independent particles, moved to HSE06's gap, without excitons, local fields, phonons or spin–orbit coupling", "program": "dft", "known_error": "In our tests on 54 crystals with direct gaps over 1.2 eV, it missed the refractive index measured below the gap by 3% on average, while Abbe numbers were about a quarter too high, and absorption near the edge was often only half the measured."}, "notes": ["If p, d or f levels of Te form a band edge, spin–orbit coupling mixes them, which can brighten a weak or forbidden transition, though not one that parity forbids.", "The onsets share the error of HSE06's gap. In our tests on 150 semiconductors to which it gave 1 to 4 eV, HSE06 missed the measured gap by 0.3 eV on average, and was up to about 1 eV too narrow in ionic ones.", "The remaining notes are on the crystal's structure and ground state.", "The gap in r²SCAN+rVV10 is typically 20 to 30% too narrow, by our tests.", "With spin–orbit coupling a gap in r²SCAN+rVV10 is usually too narrow, so it needn't be nearer the real one than the gap without."], "caution": "Some of these results are doubtful; see the notes after them.", "values": {"refractive_index_at_long_wavelengths": 2.37, "electronic_permittivity": 5.62, "refractive_index_at_589_nm": 2.54, "refractive_index_at_589_nm_by_polarisation": {"across c": 2.54, "along c": 2.55}, "birefringence_at_long_wavelengths": 0.001, "birefringence_at_589_nm": 0.002, "abbe_number": null, "onset_of_direct_absorption_at_1_per_μm_eV": 3.22, "onset_above_band_gap_eV": 0.86, "onset_of_direct_absorption_at_10_per_μm_eV": 3.35, "direct_absorption_at_589_nm_per_μm": 0, "efficiency_of_an_ideal_solar_cell_0.5_μm_thick_by_direct_absorption_percent": 2.0}, "structure": {"cell": {"a": 9.26, "c": 22.692}, "sites": [["Sr", "3a", 0, 0, 0], ["Sr", "3b", 0, 0, 0.5], ["Sr", "9d", 0.5, 0, 0.5], ["Ca", "9e", 0.5, 0, 0], ["Te", "6c", 0, 0, 0.2542], ["Te", "18h", 0.1638, 0.8362, 0.5862]], "relaxed_in": "r²SCAN+rVV10", "starting_structure": "a calculated one from the Alexandria database"}, "ground_state": {"method": "r²SCAN+rVV10", "program": "dft", "energy_above_hull_meV_per_atom": 9, "magnetic_order": "none"}, "notes_on_the_results": {"notes": ["Every transition is moved up by 0.38 eV, which makes the least direct gap 2.36 eV, as in HSE06. That is also its band gap.", "The transition across r²SCAN+rVV10's least direct gap, at Γ, is forbidden or nearly so: its Kane energy 2|p|²/m is under 0.01 eV. The first transition at that point whose mean Kane energy is 1 eV or more lies 0.86 eV higher.", "Direct absorption that is under 1 per μm, but can still matter in a thick piece, begins at the least direct gap of 2.36 eV.", "The polarisations' onsets lie close together: their spread, from where one reaches 1 per μm to where all do, is 0.01 eV.", "Up to 9 eV, the mean ε₂, smoothed, has a peak of 9.7 at 5.8 eV.", "The mean index rises by 0.1580 from 656 to 486 nm, for an Abbe number of 9.8, which doesn't count, since the crystal absorbs at or near those wavelengths.", "Sunlight (AM1.5G) offers 8.0 mA/cm² above the band gap of 2.36 eV, of which a film 500 nm thick on a mirror, with no reflection at its front, absorbs 1.1. With only the radiative loss of a perfect absorber with that gap, a film's efficiency would be 2.0%.", "Spin–orbit coupling, which is left out, narrows the least direct gap by 0.30 eV, and may move the onsets by as much. The absorption at 589 nm could then be much stronger."]}, "run_times": {"this_property": ["HSE06 single point (16 atoms, 16 k-points): 18 s on 16 vCPUs (AMD EPYC).", "r²SCAN+rVV10 single point with independent-particle optics, 2 runs (16 atoms, 3×3×3 k-mesh): 39 s (1 k-point for the optics, 73 empty bands) and 12 min (136 empty bands) on 4 vCPUs (AMD EPYC).", "Together these used 54 vCPU-minutes."]}}